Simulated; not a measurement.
{"subject": "A step of wet etching: the Si–O bond of Si(OH)₃–OPO(OH)₂, attacked in water by two HF, with 3 further water molecules", "context": "The cluster is a free molecule that stands for one site of phosphosilicate glass, with no lattice to hold it. The etchant is met in concentrated HF. Clusters and etchants are crossed systematically, so this needn't be a workable etch, and one step's rate isn't a film's etch rate.", "cluster_smiles": "O=P(O)(O)[O:2][Si:1](O)(O)O", "etchant_smiles": "[FH:3].F", "numbered_atoms": "1 is the centre, 2 leaves it, and 3 or an atom like it attacks. Protons on N, O, S and halogens are free to move, so the names are of the starting forms.", "total_charge": 0, "method": {"search": "A learned potential (OrbMol-v2), with a correction for the solvent that we fitted to DFT, searched at random for the complexes, intermediates and saddles, with protons passing directly or by way of the other molecules. It kept only paths on which the named etchant breaks the named bond, though a water may bind the centre too, and which leave the cluster's other bonds whole. So an attack by another of the molecules, on another bond or on a capping group may be faster. Most of that search ran on a quicker network that we taught to copy the potential, which then refined the lowest. All structures are closed shells, so no path by way of radicals, or of the solid's own electrons and holes, was searched.", "structures_and_vibrations": "B3LYP-D4 in PySCF, in a C-PCM continuum of water with SMD's radii (but at least 2 Å for metals), then converged the lowest candidates, followed each saddle downhill to both its ends by relaxations in short steps, and gave the vibrations, by differences of its forces. Its basis is def2-SVP on H to F, and def2-TZVP on heavier atoms without the main groups' f functions, with diffuse functions on N, chalcogens and halogens. Every structure, vibration and energy here is from DFT or beyond. ", "energies": "Final energies are single points by PySCF, in the def2-TZVPD basis with density fitting, in SMD's continuum of water at 25 °C, with SMD18's radii for Br and I and at least 2 Å for each metal. Elements past Kr have def2's scalar-relativistic core potentials, and there is no other relativity, no spin–orbit coupling and no counterpoise correction. The second continuum is C-PCM, with 1.2 times the van der Waals radii (1.32 Å for H, and at least 2.4 Å for metals) and no surface tensions. The values in a vacuum are on the same structures. There most ions with two or more negative charges don't bind their last electrons, which only the basis holds in. CCSD(T) is a composite estimate of its basis limit in a vacuum, with ωB97M-V's solvation energy added: Hartree–Fock in quadruple zeta, MP2's correlation extrapolated from triple and quadruple zeta (both by PySCF), and Psi4's DLPNO-CCSD(T) less its local MP2 in triple zeta, with its normal cut-offs, but for a tight one on pairs and looser ones on triples. The bases are jun-cc-pV(n+d)Z for H, B to F and Al to Cl, cc-pwCVnZ for the d block, and aug-cc-pwCVnZ less its highest diffuse shell for the heavier p block, with core potentials from Cu on. The d block's outer cores and the heavier p block's d shells are correlated, and other cores are frozen. On 14 small reactions of ours, the local approximation was 0.014 eV (0.6% of their mean size) from canonical CCSD(T) on average, and at most 0.04 eV (3%), and bound every complex a little too weakly.", "charges_and_bond_orders": "Charges, Wiberg's bond orders (both in intrinsic atomic orbitals) and frontier levels are ωB97M-V's in SMD. Atoms are numbered by their lines in that point's own structure, and angles are in degrees.", "free_energies": "A free energy adds to each method's energy the zero-point and thermal terms of a rigid rotor and harmonic oscillator, with Grimme's free-rotor entropy for soft modes, at 1 mol/L. Each state is the lowest arrangement that was found for it, with no symmetry number or entropy of conformers, so values are for one bond. Changes of conformer and of hydrogen bonds, the moves of protons away from an intermediate's centre or within the reactants' and products' complexes, and a metal's uptake of water are all taken to be fast.", "barriers_and_rates": "The barrier is the largest rise in free energy along the path, from the separate reactants, their complex, or any intermediate that is reached before that rise's top. B3LYP-D4, with estimated thermal terms, judges which minima off the path are so reached. But where such a minimum seemed deep enough to raise the barrier, and its way in lay within about 30 kJ/mol of that top, ωB97M-V at 25 °C settles it for all methods. Every method's barrier is along the path that is lowest by ωB97M-V, which needn't be its own lowest. Rates are Eyring's, with no tunnelling or recrossing. The continuum is that of pure water at 25 °C at every temperature, which is a rough stand-in for a hot or concentrated bath, and its own entropy is counted in the energy. Bringing molecules together costs a gas's entropy here, so a barrier from the separate reactants probably grows too fast with temperature, by roughly 15 kJ/mol in 100 K, and these rates give no reliable activation energy."}, "known_errors": "These calculations missed their check against measurements, in every method. On 31 measured rates of molecules in water, ωB97M-V's barriers are 13 kJ/mol (17%) off on average, which is over a hundredfold in rate. It orders 49 of 53 clearly different pairs of molecules' rates rightly, but its differences are about as far off as the measured ones are large. Against 19 etch rates of Si, Ge and their compounds, each taken as one site's barrier, it's 27 kJ/mol (30%) off, and orders only 16 of 21 clear pairs rightly, so it doesn't predict selectivities. Its 22 activation energies are 30 kJ/mol (51%) too low on average. No molecule tested an oxidation, fluoride's attack on Si, or any bond of Si or Ge but Si–O, and nothing tested HfO₂, ZrO₂, a low-k film or any III–V compound but AlN. For Si–O bonds, ωB97M-V's barriers are 13 kJ/mol (19%) too high on average for four methylsiloxanes with H₃O⁺ and OH⁻, but 30 (30%) too low against six etch rates of silica. In our own tests, three new searches in place of the one, with an earlier and less thorough way of following them up, moved 102 barriers by 4 kJ/mol (6%) on average, 13 of them by over 10, and by at most 26. Converging and vibrating the structures again in a triple-zeta basis on every atom moved 21 smaller cases' barriers by 1.2 kJ/mol (1.4%) on average, and by at most 4. The forces leave out the grid's response. Adding it, on a finer grid, moved 34 structures' free energies by 0.3 kJ/mol on average (0.4% of a typical barrier), and by at most 3.", "separate_reactants": {"about": "The zero of every level is the cluster alone at 1 mol/L, and the etchant together with its waters at 1 mol/L, each in the continuum. That leaves out the coming together of HF and HF from a dilute bath, whose free energy is +4 kJ/mol by ωB97M-V at 1 mol/L, from three waters round each.", "cluster": {"centre": "Si6", "centre's_charge": 1.98, "centre's_neighbours": [{"atoms": "Si6–O5", "group": "O(P), which leaves", "length_ang": 1.662, "bond_order": 0.63, "charge": -0.98, "hydrogen_bonds_accepted": 0}, {"atoms": "Si6–O7", "group": "OH", "length_ang": 1.619, "bond_order": 0.78, "charge": -0.9, "hydrogen_bonds_accepted": 0, "angle_from_the_leaving_atom": 111}, {"atoms": "Si6–O8", "group": "OH", "length_ang": 1.632, "bond_order": 0.75, "charge": -0.9, "hydrogen_bonds_accepted": 1, "angle_from_the_leaving_atom": 101}, {"atoms": "Si6–O9", "group": "OH", "length_ang": 1.617, "bond_order": 0.79, "charge": -0.9, "hydrogen_bonds_accepted": 0, "angle_from_the_leaving_atom": 110}], "highest_filled_eV": -11.441, "lowest_empty_eV": 0.511}, "etchant_with_its_waters": {"molecules": "2 HF + 3 H₂O", "highest_filled_eV": -11.835}}, "mechanism": "associative: the centre takes a new group, and the bond breaks afterwards", "lowest_path_found": [{"point": "the reactants' complex", "molecules": "SiH₅PO₇ + 2 HF + 3 H₂O", "free_energy_at_25_C_kJ_per_mol": {"ωB97M-V": -2.2, "PBE0-D3(BJ)": -11.9, "r²SCAN-D4": -12.6, "LC-ωPBE-D3(BJ)": -3.0, "ωB97M-V in C-PCM": -2.7}, "energy_without_thermal_terms_by_ωB97M-V_kJ_per_mol": -67.8, "centre": "Si6", "centre's_charge": 1.97, "centre's_neighbours": [{"atoms": "Si6–O5", "group": "O(P), which leaves", "length_ang": 1.649, "bond_order": 0.65, "charge": -0.97, "hydrogen_bonds_accepted": 0}, {"atoms": "Si6–O7", "group": "OH", "length_ang": 1.631, "bond_order": 0.75, "charge": -0.89, "hydrogen_bonds_accepted": 1, "angle_from_the_leaving_atom": 110}, {"atoms": "Si6–O8", "group": "OH", "length_ang": 1.634, "bond_order": 0.74, "charge": -0.88, "hydrogen_bonds_accepted": 1, "angle_from_the_leaving_atom": 104}, {"atoms": "Si6–O9", "group": "OH", "length_ang": 1.61, "bond_order": 0.81, "charge": -0.93, "hydrogen_bonds_accepted": 0, "angle_from_the_leaving_atom": 109}]}, {"point": "saddle 1", "what": "Between the two ends of its descents, Si6–F11 forms and H26 moves from F11 to O12.", "unstable_mode_per_cm": "188i", "that_mode_mostly_changes": ["Si6–F11", "F11–H26"], "free_energy_at_25_C_kJ_per_mol": {"ωB97M-V": 26.5, "PBE0-D3(BJ)": 23.0, "r²SCAN-D4": 15.8, "LC-ωPBE-D3(BJ)": 27.7, "ωB97M-V in C-PCM": 34.5}, "energy_without_thermal_terms_by_ωB97M-V_kJ_per_mol": -44.0, "centre": "Si6", "centre's_charge": 1.93, "centre's_neighbours": [{"atoms": "Si6–O5", "group": "O(P), which leaves", "length_ang": 1.669, "bond_order": 0.62, "charge": -0.97, "hydrogen_bonds_accepted": 0}, {"atoms": "Si6–O7", "group": "OH", "length_ang": 1.679, "bond_order": 0.65, "charge": -0.89, "hydrogen_bonds_accepted": 1, "angle_from_the_leaving_atom": 98}, {"atoms": "Si6–O8", "group": "OH", "length_ang": 1.643, "bond_order": 0.76, "charge": -0.91, "hydrogen_bonds_accepted": 0, "angle_from_the_leaving_atom": 117}, {"atoms": "Si6–O9", "group": "OH", "length_ang": 1.64, "bond_order": 0.76, "charge": -0.91, "hydrogen_bonds_accepted": 0, "angle_from_the_leaving_atom": 114}, {"atoms": "Si6–F11", "group": "F", "length_ang": 2.172, "bond_order": 0.23, "charge": -0.63, "hydrogen_bonds_accepted": 1, "angle_from_the_leaving_atom": 82}], "other_changing_bonds": [{"atoms": "F11–H26", "length_ang": 1.296, "bond_order": 0.28}, {"atoms": "O12–H26", "length_ang": 1.087, "bond_order": 0.55}]}, {"point": "intermediate 1", "what": "an adduct", "molecules": "SiH₅PO₇F⁻ + HF + H₃O⁺ + 2 H₂O", "free_energy_at_25_C_kJ_per_mol": {"ωB97M-V": -14.9, "PBE0-D3(BJ)": -18.1, "r²SCAN-D4": -25.6, "LC-ωPBE-D3(BJ)": -14.4, "ωB97M-V in C-PCM": -13.3}, "energy_without_thermal_terms_by_ωB97M-V_kJ_per_mol": -95.7, "centre": "Si6", "centre's_charge": 1.93, "centre's_neighbours": [{"atoms": "Si6–O5", "group": "O(P), which leaves", "length_ang": 1.782, "bond_order": 0.48, "charge": -0.98, "hydrogen_bonds_accepted": 0}, {"atoms": "Si6–O7", "group": "OH", "length_ang": 1.687, "bond_order": 0.66, "charge": -0.86, "hydrogen_bonds_accepted": 2, "angle_from_the_leaving_atom": 88}, {"atoms": "Si6–O8", "group": "OH", "length_ang": 1.686, "bond_order": 0.66, "charge": -0.85, "hydrogen_bonds_accepted": 1, "angle_from_the_leaving_atom": 87}, {"atoms": "Si6–O9", "group": "OH", "length_ang": 1.675, "bond_order": 0.69, "charge": -0.87, "hydrogen_bonds_accepted": 1, "angle_from_the_leaving_atom": 89}, {"atoms": "Si6–F11", "group": "F", "length_ang": 1.702, "bond_order": 0.52, "charge": -0.64, "hydrogen_bonds_accepted": 0, "angle_from_the_leaving_atom": 179}]}, {"point": "saddle 2", "what": "Between the two ends of its descents, Si6–O5 breaks.", "unstable_mode_per_cm": "56i", "that_mode_mostly_changes": ["O5–Si6"], "free_energy_at_25_C_kJ_per_mol": {"ωB97M-V": 5.1, "PBE0-D3(BJ)": 5.2, "r²SCAN-D4": -5.5, "LC-ωPBE-D3(BJ)": 10.8, "ωB97M-V in C-PCM": 12.0}, "energy_without_thermal_terms_by_ωB97M-V_kJ_per_mol": -73.7, "centre": "Si6", "centre's_charge": 1.98, "centre's_neighbours": [{"atoms": "Si6–O5", "group": "O(P), which leaves", "length_ang": 2.385, "bond_order": 0.17, "charge": -1.0, "hydrogen_bonds_accepted": 1}, {"atoms": "Si6–O7", "group": "OH", "length_ang": 1.653, "bond_order": 0.7, "charge": -0.86, "hydrogen_bonds_accepted": 1, "angle_from_the_leaving_atom": 80}, {"atoms": "Si6–O8", "group": "OH", "length_ang": 1.627, "bond_order": 0.77, "charge": -0.9, "hydrogen_bonds_accepted": 0, "angle_from_the_leaving_atom": 79}, {"atoms": "Si6–O9", "group": "OH", "length_ang": 1.648, "bond_order": 0.72, "charge": -0.88, "hydrogen_bonds_accepted": 1, "angle_from_the_leaving_atom": 80}, {"atoms": "Si6–F11", "group": "F", "length_ang": 1.632, "bond_order": 0.59, "charge": -0.61, "hydrogen_bonds_accepted": 0, "angle_from_the_leaving_atom": 178}]}, {"point": "the products' complex", "molecules": "H₃PO₄ + SiH₃O₃F + F⁻ + H₃O⁺ + 2 H₂O", "free_energy_at_25_C_kJ_per_mol": {"ωB97M-V": -29.0, "PBE0-D3(BJ)": -39.4, "r²SCAN-D4": -46.1, "LC-ωPBE-D3(BJ)": -28.0, "ωB97M-V in C-PCM": -24.6}, "energy_without_thermal_terms_by_ωB97M-V_kJ_per_mol": -96.8, "centre": "Si6", "centre's_charge": 2.0, "centre's_neighbours": [{"atoms": "Si6–O5", "group": "O(P), which leaves", "length_ang": 3.604, "bond_order": 0, "charge": -1.0, "hydrogen_bonds_accepted": 2}, {"atoms": "Si6–O7", "group": "OH", "length_ang": 1.616, "bond_order": 0.8, "charge": -0.94, "hydrogen_bonds_accepted": 0}, {"atoms": "Si6–O8", "group": "OH", "length_ang": 1.619, "bond_order": 0.79, "charge": -0.93, "hydrogen_bonds_accepted": 0}, {"atoms": "Si6–O9", "group": "OH", "length_ang": 1.636, "bond_order": 0.73, "charge": -0.89, "hydrogen_bonds_accepted": 1}, {"atoms": "Si6–F11", "group": "F", "length_ang": 1.606, "bond_order": 0.62, "charge": -0.59, "hydrogen_bonds_accepted": 0}]}], "barrier": {"at_25_C_kJ_per_mol": {"ωB97M-V": 28.7, "PBE0-D3(BJ)": 34.9, "r²SCAN-D4": 28.4, "LC-ωPBE-D3(BJ)": 30.7, "ωB97M-V in C-PCM": 37.2}, "range_over_the_methods_kJ_per_mol": 8.8, "that_range_as_percent_of_ωB97M-V's_barrier": 31, "by_ωB97M-V_it_runs": "from the reactants' complex to saddle 1", "its_parts_by_ωB97M-V_kJ_per_mol": {"energy_in_a_vacuum": 46.3, "the_continuum": -22.4, "zero_point_energy": 2.0, "thermal_enthalpy": -2.5, "minus_T_times_entropy": 5.3}, "the_same_rise_by_the_structures'_B3LYP-D4_kJ_per_mol": 39.6}, "rates": [{"celsius": 25, "barrier_by_ωB97M-V_kJ_per_mol": 28.7, "log10_of_the_rate_per_second_with_1_mol_per_L_of_etchant_with_its_parts_together": {"ωB97M-V": 7.8, "PBE0-D3(BJ)": 6.7, "r²SCAN-D4": 7.8, "LC-ωPBE-D3(BJ)": 7.4, "ωB97M-V in C-PCM": 6.3}}, {"celsius": 80, "barrier_by_ωB97M-V_kJ_per_mol": 38.6, "log10_of_the_rate_per_second_with_1_mol_per_L_of_etchant_with_its_parts_together": {"ωB97M-V": 7.2, "PBE0-D3(BJ)": 7.6, "r²SCAN-D4": 8.5, "LC-ωPBE-D3(BJ)": 7.0, "ωB97M-V in C-PCM": 6.0}}], "net_reaction": {"about": "That bond's reaction with the neutral reagent, between separate molecules in the continuum with no explicit water, each at 1 mol/L but for water, which is pure. Against eight measured equilibria, ωB97M-V's net reactions are 28 kJ/mol (109%) too favourable for the four in which HF replaces a borate's OH, and 6 (47%) off on average for the rest. Against the NBS tables (Wagman et al., J. Phys. Chem. Ref. Data 11, Suppl. 2, 1982), ωB97M-V in SMD hydrates a lone HF 14 kJ/mol (43%) too weakly, and a water 4 kJ/mol (16%) too strongly, which by itself makes the side with HF too high.", "smiles": "F + O=P(O)(O)O[Si](O)(O)O >> O=P(O)(O)O + O[Si](O)(O)F", "free_energy_at_25_C_kJ_per_mol": {"ωB97M-V": -41.6, "PBE0-D3(BJ)": -39.8, "r²SCAN-D4": -44.6, "LC-ωPBE-D3(BJ)": -38.6, "CCSD(T)": -40.9, "ωB97M-V in C-PCM": -37.4}, "energy_without_thermal_terms_by_ωB97M-V_kJ_per_mol": -28.7}, "other_saddles_or_held_points": {"about": "These are the structures' own B3LYP-D4 energies, with no thermal terms, above the reactants' complex. None is on the paths above.", "list": [{"between": ["intermediate 1", "an adduct"], "is_a_saddle": true, "energy_kJ_per_mol": 18.2, "changing_bonds_ang": ["O–H 1.33", "O–H 1.12"]}, {"between": ["the products' complex", "an adduct"], "is_a_saddle": true, "energy_kJ_per_mol": 31.5, "changing_bonds_ang": ["O–Si 2.33", "O–H 1.37", "F–H 1.03"]}, {"between": ["the reactants' complex", "an adduct"], "is_a_saddle": true, "energy_kJ_per_mol": 43.4, "changing_bonds_ang": ["O–H 1.04", "O–H 1.26", "Si–F 2.04", "F–H 1.09", "F–H 1.48", "F–H 1.41", "O–H 1.02", "O–H 1.04", "O–H 1.49"]}]}, "starts_in_the_search": 9562, "series": ["Si(OH)₃ bound to a glass's dopant through O, in which what changes is the group that leaves", "Si(OH)₃–OPO(OH)₂ with each etchant"], "structures_ang": {"the separate cluster": ["O -0.582 2.115 -0.240", "P 0.172 1.199 -1.285", "O 1.062 1.993 -2.139", "O -0.923 0.339 -2.044", "O 0.894 0.078 -0.455", "Si 0.481 -0.945 0.788", "O 0.092 -2.417 0.239", "O -0.746 -0.121 1.479", "O 1.769 -1.212 1.728", "H -0.997 1.615 0.496", "H -1.496 0.835 -2.657", "H -0.673 -2.530 -0.346", "H -1.244 -0.471 2.234", "H 2.190 -0.479 2.203"], "the reactants' complex": ["O -1.692 1.683 -1.855", "P -0.479 0.757 -1.590", "O -0.980 -0.705 -1.830", "O 0.667 1.172 -2.450", "O -0.077 0.851 -0.075", "Si -0.410 0.620 1.524", "O -1.721 1.485 1.962", "O -0.784 -0.968 1.614", "O 0.863 1.081 2.396", "F 2.923 0.315 -2.386", "F 3.101 -0.120 1.735", "O 2.872 -1.375 -0.263", "O -3.602 1.593 -0.167", "O 0.362 -2.432 -0.417", "H -0.447 -1.444 -1.387", "H 1.976 0.670 -2.413", "H -4.131 0.780 -0.212", "H -1.016 -1.361 2.470", "H 1.743 0.669 2.197", "H 0.229 -3.387 -0.520", "H -2.498 1.614 -1.214", "H 1.979 -1.802 -0.319", "H 2.931 -0.775 -1.041", "H -3.118 1.542 0.685", "H -1.617 2.392 2.292", "H 2.986 -0.681 0.830", "H -0.059 -2.173 0.434"], "saddle 1": ["O -1.575 1.843 -1.704", "P -0.434 0.850 -1.374", "O -1.083 -0.574 -1.443", "O 0.689 1.066 -2.339", "O 0.045 1.074 0.093", "Si -0.159 0.593 1.678", "O -1.791 0.961 1.818", "O -0.246 -1.022 1.969", "O 0.447 1.648 2.779", "F 2.941 0.286 -2.322", "F 1.956 0.128 1.499", "O 2.665 -1.301 -0.271", "O -3.465 1.930 -0.030", "O 0.468 -2.636 -0.912", "H -0.490 -1.366 -1.255", "H 1.965 0.628 -2.325", "H -4.161 1.281 -0.219", "H 0.607 -1.478 2.018", "H 1.410 1.600 2.882", "H 0.116 -3.159 -0.171", "H -2.391 1.871 -1.059", "H 1.868 -1.862 -0.513", "H 2.859 -0.732 -1.066", "H -2.946 1.554 0.730", "H -2.216 0.715 2.653", "H 2.356 -0.639 0.534", "H 0.566 -3.260 -1.651"], "intermediate 1": ["O -0.966 -2.826 -0.068", "P -1.266 -1.425 -0.524", "O -2.487 -0.891 0.295", "O -1.664 -1.426 -2.053", "O -0.090 -0.462 -0.358", "Si 0.842 0.824 -1.168", "O 0.162 1.913 -0.074", "O 2.231 0.009 -0.668", "O 0.065 0.448 -2.603", "F 0.792 -3.238 1.486", "F 1.759 2.045 -1.918", "O 2.066 -0.985 1.711", "O -2.546 1.681 0.389", "O 0.473 0.837 2.517", "H -3.036 2.093 -0.340", "H -1.119 -0.741 -2.540", "H 0.476 2.826 -0.166", "H 3.066 0.449 -0.889", "H 0.305 0.976 -3.379", "H 1.593 -1.867 1.654", "H -0.378 0.489 2.829", "H 2.205 -0.656 0.753", "H 1.408 -0.298 2.127", "H -2.583 0.129 0.307", "H -1.594 1.874 0.210", "H 0.012 -3.068 0.806", "H 0.271 1.289 1.665"], "saddle 2": ["O -2.022 -1.731 -0.084", "P -0.913 -0.994 -0.892", "O -1.471 0.382 -1.382", "O -0.739 -1.862 -2.190", "O 0.384 -0.872 -0.145", "Si 2.447 -0.172 -1.116", "O 1.794 1.299 -0.740", "O 2.991 -1.091 0.112", "O 1.777 -0.938 -2.412", "F -1.989 1.974 0.462", "F 3.880 0.295 -1.740", "O 0.368 -0.282 2.525", "O -3.122 -0.155 1.615", "O 0.283 1.992 1.328", "H -4.089 -0.120 1.548", "H 0.182 -1.723 -2.535", "H 2.321 2.069 -1.008", "H 2.313 -1.542 0.637", "H 2.283 -0.920 -3.241", "H 0.314 1.159 1.924", "H 0.859 1.757 0.539", "H 0.332 -0.705 1.635", "H -0.474 -0.509 2.951", "H -2.512 -1.144 0.611", "H -1.691 1.071 -0.651", "H -2.800 0.719 1.280", "H -0.706 2.041 0.970"], "the products' complex": ["O 0.004 2.274 0.780", "P 1.085 2.001 -0.291", "O 2.214 1.089 0.311", "O 1.786 3.384 -0.567", "O 0.559 1.458 -1.585", "Si 0.751 -2.089 -0.977", "O -0.782 -2.543 -0.742", "O 1.033 -1.125 -2.246", "O 1.417 -1.408 0.352", "F -2.527 -0.627 -0.495", "F 1.524 -3.459 -1.303", "O 0.214 -1.578 2.710", "O -1.929 1.009 -2.084", "O -1.404 0.440 1.674", "H 1.974 0.111 0.360", "H 2.093 3.874 0.218", "H -1.484 -1.845 -0.647", "H 0.907 -0.153 -2.109", "H 0.998 -1.550 1.248", "H -2.244 0.233 -1.323", "H -2.464 1.812 -1.964", "H -0.225 -2.414 2.938", "H -0.580 1.459 1.157", "H -0.962 1.257 -1.890", "H 0.762 -1.354 3.479", "H -0.857 -0.268 2.085", "H -1.866 0.013 0.912"]}, "run_times": ["search by a learned potential (OrbMol-v2) plus a model of solvation (27 atoms): 900 s on 32 vCPUs (AMD EPYC).", "convergence of saddles, with the descents to their ends, by B3LYP-D4 in C-PCM water, in PySCF, 5 runs (27 atoms): 554 to 1,598 s each on 16 vCPUs (Intel Xeon).", "relaxation of the lowest candidates by B3LYP-D4 in C-PCM water, in PySCF, 4 runs (27 atoms): 374 to 871 s each on 16 vCPUs (AMD EPYC, Intel Xeon).", "vibrations by B3LYP-D4 in C-PCM water, in PySCF, 6 runs (27 atoms): 764 to 993 s each on 32 vCPUs (AMD EPYC, Intel Xeon).", "def2-TZVPD single points in PySCF, in four functionals in SMD water, and in ωB97M-V also in C-PCM and a vacuum, 9 runs (27 atoms): 536 to 1,119 s each on 8 vCPUs (AMD EPYC, Intel Xeon).", "search by a learned potential (OrbMol-v2) plus a model of solvation, 2 runs (13 to 14 atoms): 159 to 189 s each on 16 vCPUs (AMD EPYC).", "relaxation of the lowest candidates by B3LYP-D4 in C-PCM water, in PySCF (14 atoms): 173 s on 8 vCPUs (Intel Xeon).", "vibrations by B3LYP-D4 in C-PCM water, in PySCF (14 atoms): 196 s on 16 vCPUs (AMD EPYC).", "relaxation of the lowest candidates by B3LYP-D4 in C-PCM water, in PySCF, 4 runs (2 to 13 atoms): 12 to 132 s each on 4 vCPUs (AMD EPYC).", "vibrations by B3LYP-D4 in C-PCM water, in PySCF, 4 runs (2 to 13 atoms): 7 to 175 s each on 4 vCPUs (AMD EPYC).", "search by a learned potential (OrbMol-v2) plus a model of solvation, 3 runs (2 to 8 atoms): 11 to 161 s each on 4 vCPUs (AMD EPYC).", "def2-TZVPD single points in PySCF, in four functionals in SMD water, and in ωB97M-V also in C-PCM and a vacuum, 5 runs (2 to 14 atoms): 11 to 249 s each on 4 vCPUs (AMD EPYC)."]}